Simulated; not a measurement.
{"formula": "BaAg2ScSe4", "space_group": "I222", "property": "orbital make-up of the electronic states", "method": {"name": "r²SCAN+rVV10, with Löwdin's projections of the states", "program": "our DFT code", "known_error": "In our tests on 61 crystals, our DFT code and VASP agreed within 0.05 eV on a centre and 1 point on a share nine times in ten, but another choice of orbitals often changes a share by 10 to 60% of itself, and typically moves a centre by 0.1 eV, or by 0.3 for an early metal's d and 0.7 for a metal's p."}, "notes": ["Our DFT code projects the states on free atoms' orbitals, made orthogonal by Löwdin's method, and our own script averages over energy, so counts and shares are approximate.", "A shell's centre is the mean energy of the middle 80% of its filled states, over all its element's atoms, and its marks are the means around their 10% and 90% points. Its count includes its share of the bonds, so a formally empty shell has one too.", "Energies are from the Fermi level, and states are counted down to −12 eV, or −17 for Ba 5p, Sc 3d and Se 4p. A shell may have gaps between its marks, so its centre is a mean and needn't be a level. Weight in a distant band can pull a mark far out, and the centre too.", "Densities of states are of both spins, and are converged to about 5%, except beside narrow peaks and in dips. Those at the Fermi level are averaged over about 0.1 eV, so beside a steep edge they take in its tail.", "The rest of the states lies in shells that aren't named, such as most elements' outer s, or in no orbital, as between the atoms. Most metals' empty p shells aren't projected on, so their neighbours' counts and shares take in part of that weight.", "The empty d shell of Ba is projected on for the shares, and not for the counts.", "The d shells of Ba and Sc are wide enough to take in part of the neighbours' states, so their weight in the filled states and at the Fermi level can be too high.", "These states are calculated without spin–orbit coupling, which would split Ba 5p and Se 4p."], "values": {"filled_shells": {"Ag 4d": {"electrons_per_atom": 9.7, "centre_eV": -3.9, "lower_mark_eV": -4.7, "upper_mark_eV": -2.3}, "Ba 5p": {"electrons_per_atom": 6.0, "centre_eV": -12.34, "lower_mark_eV": -13.1, "upper_mark_eV": -11.6}, "Sc 3d": {"electrons_per_atom": 1.6, "centre_eV": null, "lower_mark_eV": null, "upper_mark_eV": -0.6}, "Se 4p": {"electrons_per_atom": 4.9, "centre_eV": -2.06, "lower_mark_eV": -4.4, "upper_mark_eV": -0.7}}, "states_at_the_fermi_level_per_eV_per_atom": 0.27, "mean_states_per_eV_per_atom_in_ranges_from_the_fermi_level": {"−1.5 to 0 eV": 0.84, "−0.3 to 0 eV": 0.35, "0 to 0.3 eV": 0.21, "0 to 1.5 eV": 0.083}, "shares_at_the_fermi_level_percent": {"Se 4p": 64, "Ag 4d": 19, "Sc 3d": 7, "Ba 5d": 1, "the rest": 9}, "states_at_the_fermi_level_per_eV_per_atom_of_its_element": {"Ag 4d": 0.2, "Ba 5d": 0.027, "Sc 3d": 0.14, "Se 4p": 0.35}}, "structure": {"cell": {"a": 6.954, "b": 7.347, "c": 8.293}, "sites": [["Ag", "4i", 0, 0, 0.3191], ["Ba", "2b", 0.5, 0, 0], ["Sc", "2d", 0, 0.5, 0], ["Se", "8k", 0.2053, 0.2906, 0.1787]], "relaxed_in": "r²SCAN+rVV10", "starting_structure": "a calculated one from the Alexandria database"}, "ground_state": {"method": "r²SCAN+rVV10", "program": "our DFT code", "energy_above_hull_meV_per_atom": 117, "magnetic_order": "none"}, "notes_on_the_results": {"notes": ["Part of Sc 3d lies far down, among the s bands, which pull its lower mark down to −7.9 eV, and can pull its centre too, which comes out at −1.98 eV, so neither is given as a value.", "Within 1.5 eV of the Fermi level the density of states, per eV and atom and averaged over about 0.1 eV, is highest (1.44) at −1.15 eV. It stays above half of that from −2.83 to −0.73 eV, which reaches beyond those 1.5 eV. Within 1.5 eV of the Fermi level it is lowest (0.000) at the upper end of that range."]}, "run_times": {"this_property": ["Our DFT code, r²SCAN+rVV10 single point with density of states, 2 runs (8 atoms, 7×7×7 k-mesh, 13×13×13 k-mesh for the density of states): 41 to 59 s each on 16 vCPUs (AMD EPYC).", "Of these, the runs added for the analysis of the shells (methods run: r²SCAN+rVV10) used 16 vCPU-minutes.", "Of these, the runs added for the analysis of the Fermi level (methods run: r²SCAN+rVV10) used 11 vCPU-minutes.", "A calculation may also rest on runs that weren't added for it."]}}